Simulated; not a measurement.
{"formula": "SrSnO3", "space_group": "Imma", "property": "barrier to an ion's migration", "of": {"ion": "O", "charge": -2, "mechanism": "vacancy", "path": "the easiest"}, "method": {"name": "r²SCAN in a supercell, on paths from nudged elastic bands in the learned potential PET-MAD", "program": "The DFT code, with UPET 0.3.1 and ASE 3.30 for the paths", "known_error": "For doubly charged ions in crystals without moments we have compared only four barriers with measurements, which plain r²SCAN missed by 0.1 to 0.3 eV, three of them too low."}, "notes": ["The barrier is the least energy, above the lowest form of one isolated vacancy, at which the hops that were found join into an endless path. The energy to make the vacancy, its binding to other defects, and zero-point motion are left out.", "The supercell has 80 atoms and repeats every 11.4 Å, with the crystal's lattice held. The vacancy is made by removing O²⁻, against a uniform background charge, so no polaron goes with it.", "The potential's own values and the size corrections come from structures that the learned potential PET-MAD relaxed and DFT didn't. The potential was trained on r²SCAN, and has no notion of charge.", "Each energy has its own size correction, for the strain between the defect and its periodic copies, which the potential finds in a cell of 320 atoms. By a sum over point charges, the charge's interaction with its copies makes the barrier too high by about 0.4 eV divided by the static permittivity, which wasn't calculated.", "An element's sites are numbered in the order in which the structure lists them.", "Fixed settings of the search for hops, unless a run says otherwise: BFGS relaxes the defect's forms to 0.015 eV/Å or for 150 steps, whichever comes first. A band starts with 5 to 9 images between its ends, and has springs of 1 eV/Å² and the improved tangent. FIRE moves it to 0.3 eV/Å or for 25 steps, and then, with its top image climbing and looser limits for the others, to 0.04 eV/Å or for 80 steps. A band that passes a resting place is split there. A top image that hasn't settled is then moved on its own, by BFGS. A hop is given up if its ends relax to other places, if over 0.12 eV/Å is left on its top image, or if an atom jumps over 2.2 Å between images. In a larger cell BFGS relaxes each form and saddle to 0.01 eV/Å or for 110 steps, with a saddle kept from moving along its band. Any band still running 120 minutes into the search is stopped, and so is any relaxation at 180 minutes.", "Fixed settings of DFT's correction of a hop: it takes up to 10 quasi-Newton steps, which start from the potential's force constants and move no atom over 0.2 Å. They end once the next is predicted to change the energy by under 0.02 eV, or 0.06 after the last that is allowed, and that change is added. A saddle whose first forces reach 0.15 eV/Å (rms) is also tested by a step off it.", "The values leave out spin–orbit coupling.", "The remaining notes are on the crystal's structure and ground state.", "The gap in r²SCAN is typically 20 to 30% too narrow, by our tests."], "caution": "Some of these results are doubtful; see the notes after them.", "structure": {"cell": {"a": 5.717, "b": 8.05, "c": 5.763}, "sites": [["Sr", "4e", 0, 0.25, 0.4927], ["Sn", "4a", 0, 0, 0], ["O", "4e", 0, 0.25, 0.9267], ["O", "8g", 0.25, 0.0402, 0.25]], "relaxed_in": "r²SCAN", "starting_structure": "a calculated one from the Materials Project"}, "values": {"barrier_eV": 0.68, "path_crosses_the_crystal": "along a", "hops_calculated_in_DFT": [{"between": "O2 and O2", "length_Å": 2.86, "direction": "along a", "saddle_above_the_lowest_form_eV": 0.68}, {"between": "O2 and O1", "length_Å": 2.92, "saddle_above_the_lowest_form_eV": 0.73}, {"between": "O2 and O2", "length_Å": 2.95, "direction": "in the bc plane", "saddle_above_the_lowest_form_eV": 0.74}, {"between": "O2 and O1", "length_Å": 2.89, "saddle_above_the_lowest_form_eV": 0.76}], "energy_above_the_lowest_form_eV": {"O2": 0.0, "O1": 0.06}, "neighbours_of_the_moving_ion": {"at_the_limiting_saddle": "1 Sn at 1.94 Å and 2 Sr at 2.35 to 2.47 Å", "nearest_other_atom_there": "O at 2.74 Å", "nearest_Sn_there_had_they_not_moved": "1.80 Å", "nearest_Sn_when_it_is_on_its_lattice_site": "2 at 2.06 Å"}, "size_correction_in_the_barrier_eV": -0.01, "by_the_learned_potential_alone": {"barrier_eV": 0.75, "energies_along_the_limiting_hop_without_size_correction_eV": [0.0, 0.17, 0.6, 0.76, 0.45, 0.12, 0.0], "limiting_hop_bows_by_Å": 0.3}}, "ground_state": {"method": "r²SCAN", "program": "dft", "energy_above_hull_meV_per_atom": 0, "magnetic_order": "none"}, "notes_on_the_results": {"notes": ["In PET-MAD the perfect supercell is slightly unstable: relaxed from small random shifts, its atoms end up to 0.26 Å from their sites, and its energy falls by 3.8 meV per atom, or 0.30 eV in all. The hops are those of the distorted supercell, with one of each kind standing for the rest.", "As the potential relaxes it, without DFT, the vacancy is lowest at O2. It is 0.04 eV higher at O1.", "On the potential's vacancy and saddle, r²SCAN found forces of 0.08 eV/Å (rms). Relaxing them in r²SCAN moved atoms by up to 0.05 Å. That took 1 step for the vacancy and 1 step for the saddle.", "Joining hops into one network in all three directions takes 0.74 eV, by a calculation that rests partly on structures which only the potential relaxed.", "In the supercell the potential has 0.76 eV for the saddle that limits its own easiest path, and on the same structures, with no atom moved, a second potential, PET-OMat, has 0.79 eV.", "The search follows a limited number of forms and hops, and can miss a lower path. Of 9 candidate hops, 6 were followed to a saddle."]}, "run_times": {"this_property": ["The learned potential PET-MAD, relaxations and nudged elastic bands for a vacancy's hops (79 atoms, at least 6 paths, minima and saddles relaxed again with 319 atoms): 4.5 min on 16 vCPUs (AMD EPYC).", "The learned potential PET-MAD, finite-difference Hessian to precondition DFT's steps, 6 runs (79 atoms): 1.7 to 2.0 min each on 4 vCPUs (AMD EPYC), summing to 11 min.", "r²SCAN single point, 12 runs (79 atoms, 1 k-point, charged cell): 42 to 59 s each on 4 vCPUs, summing to 10 min.", "Together these used 2.6 vCPU-hours."]}}